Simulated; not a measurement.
{"formula": "Mo3NiB3", "space_group": "Cmcm", "property": "surface energy and work function", "of": {"face": "(1 0 0)", "termination": "Mo3NiB3, with Mo3NiB3 at 1.59 Å beneath it as cut"}, "method": {"name": "r²SCAN on a slab", "program": "dft", "known_error": "In our r²SCAN tests, work functions were 0.2 eV too low on average and up to 0.7 (37 faces of 16 crystals), and five elements' mean surface energies within 21% of measurement; compounds' are untested."}, "notes": ["The slab has no spin, so any moment that Ni would take up at the face is left out.", "The surface stress is rough: in our test on one face of a metal, it went from 0.8 to 1.9 N/m with the mesh and the thickness.", "The cut breaks 31.0 Mo–B (2.30 to 2.35 Å), 26.6 Mo–Mo (2.84 to 3.18 Å), 8.9 Mo–Ni (2.66 Å) and 8.9 Ni–B (2.08 Å) bonds per nm², for the two new faces together.", "The slab is bare and stoichiometric. A learned potential (PET-OMat) chose its cut and starting positions, from which r²SCAN relaxed it. A reconstruction may have been missed, and no other thickness was tried."], "structure": {"cell": {"a": 3.177, "b": 8.41, "c": 10.73}, "sites": [["Mo", "4c", 0, 0.0006, 0.25], ["Mo", "8f", 0, 0.287, 0.1086], ["Ni", "4a", 0, 0, 0], ["B", "4c", 0, 0.7065, 0.25], ["B", "8f", 0, 0.4122, 0.6039]], "relaxed_in": "r²SCAN", "starting_structure": "a calculated one from the Materials Project", "slab": {"atoms": 98, "thickness_A": 11.1, "surface_cell": {"a": 8.41, "b": 10.73, "gamma": 90.0}}}, "values": {"surface_energy_J_per_m2": 3.89, "work_function_eV": 4.35, "tensile_surface_stress_averaged_over_directions_N_per_m": 2.4, "outer_atoms_move_out_from_slab_middle_A": {"Mo": -0.12, "Ni": -0.06, "B": -0.11}}, "ground_state": {"method": "r²SCAN", "program": "dft", "energy_above_hull_meV_per_atom": 0, "magnetic_order": "none"}, "run_times": {"this_property": ["The learned potential PET-OMat, first guess at the structure, which DFT may not use (14 atoms): 17 s on 4 vCPUs (AMD EPYC).", "The learned potential PET-OMat, screening and relaxations of candidate slabs, 4 runs: from 32 s (at most 112 atoms, 1 face) to 3.7 min (at most 112 atoms, 13 faces) on 16 vCPUs, summing to 6.0 min.", "r²SCAN relaxation in a fixed cell, 4 runs (cell with vacuum): from 22 s (14 atoms, 144 k-points, 5 steps) to 2.7 min (98 atoms, 20 k-points, 7 steps) on 16 vCPUs (AMD EPYC), summing to 5.5 min.", "r²SCAN single point, 8 runs: from 23 s (14 atoms, 2,023 k-points) to 1.9 min (98 atoms, 42 k-points, cell with vacuum) on 16 vCPUs (AMD EPYC), summing to 6.8 min.", "Together these used 4.9 vCPU-hours.", "These runs were for 4 cuts of its faces together."]}}